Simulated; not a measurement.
{"title": "Diffusion of Pt through Ti₃SiC₂, by Si vacancies", "series": ["Guests in Ti₃SiC₂, on the Si site", "Pt in conducting carbides, on a non-metal's site"], "method": "Plane-wave PAW DFT in our DFT code, in a neutral periodic cell of the ideal crystal, of fixed size, at 0 K, with no zero-point energy or spin–orbit coupling. The learned potential PET-OMat-S 1.0 proposed starting structures, and gives none of the values. r²SCAN relaxed them with quicker settings: a 2×2×2 k-mesh, a smearing of 0.2 eV, coarser grids, larger cores for a host's late metals, and plane waves that fade out around 390 eV. r²SCAN's energies are single points at those structures, on a 6×6×4 mesh (interpolated from a coarser one) with that cutoff at 570 eV and a search for lower electronic and magnetic states, and are extrapolated from a smearing of 0.1 eV to none. PBEsol, RPBE and optB86b-vdW gave single points on the coarse mesh, with spin only where r²SCAN has moments and with those structures stretched to each one's own lattice, and take r²SCAN's correction for the mesh.", "search": "The potential found 8 forms and tried 79 paths between them. r²SCAN then made 15 relaxations, screened the saddles that could matter by single points, and made 23 climbing-image elastic bands, from bent starts. No saddle's vibrations were calculated. The search allows one vacancy, within 6.1 Å of the guest, and at most one host atom on a wrong site, so it leaves out clusters of vacancies. This is diffusion through the perfect lattice, while in a real film grain boundaries are often much faster.", "definitions": "The migration barrier is the highest saddle of the lowest path found on which the guest can travel without end, over the defect's lowest form. The pair has to travel as a whole, so the vacancy must also get round the guest, or leave it and come back. A binding energy is positive where the two attract. The activation energies are the highest saddle over the lone guest on its site, with and without the cost of making the vacancy, and hold at low temperature while few guests are paired. But where a vacancy costs less than the binding energy, most guests on these sites are paired in equilibrium, so the one with equilibrium vacancies counts from the pair, and equals the migration barrier. Clusters aren't allowed for. A guest that prefers another sort of site has to pay that difference too. A removed host atom joins its own pure element (hexagonal close-packed Ti; diamond-cubic Si; diamond), so energies for different sites aren't for one equilibrium. A relaxation volume is by how much the defect would swell the crystal at a fixed shape (which the bulk modulus also assumes), and directions are on the conventional cell's three axes.", "known_errors": "Against measurements, the main method's activation energies with equilibrium vacancies, taken at a pure element's chemical potential or midway between the two and not at these records' narrower limits, were 51% off on average (2.25 eV, and at worst 101% too high, for Mo in MoSi₂) for 10 cases in TiC, ZrC, NbC, NiAl, MoSi₂, TiSi₂, CoSi₂ and TiN, and 9 were too high. That misses our mark for the values. The other functionals erred alike. The cell's size and the search's limits explain a part. The rest, which wasn't tested, is probably that real samples are off stoichiometry, and diffuse by clusters of defects or along boundaries. So diffusion in a real film may be many decades faster. The barrier wasn't checked apart from the other terms. In tests, a final mesh 1.6 times as dense moved 9 barriers by 0.01 eV on average (0.4% of their size, and 0.03 eV at most), and 21 vacancies' formation energies by 0.03 eV on average (1.4% of their size, and 0.13 eV at most). Cells of twice the size moved 14 barriers by 0.09 eV on average (3.0% of their size, and 0.39 eV at most), and 12 vacancies' formation energies by 0.07 eV on average (2.3% of their size, and 0.29 eV at most). VASP in our DFT code's place moved 7 barriers by 0.01 eV on average (0.3% of their size, and 0.02 eV at most), and 4 vacancies' formation energies by 0.01 eV on average (0.3% of their size, and 0.02 eV at most). The search can miss a lower path or form. Of 53 routes that a test searched again, twice as hard and with other potentials, 4 ended with a saddle or a resting form over 0.1 eV lower, and 2 with one that much higher, by up to 23% of the barrier. Binding energies are less sure in proportion. The denser mesh moved 7 of them by 0.03 eV on average (9% of their size, and 0.06 eV at most), and the larger cells moved 10 by 0.04 eV (10%, and 0.14 eV at most).", "host": {"name": "Ti₃SiC₂", "structure": "layered MAX phase", "space_group": "P6_3/mmc (194)", "r²SCAN lattice constants, Å": [3.067, 3.067, 17.681], "r²SCAN bulk modulus, GPa": 193, "supercell": "192 sites, at least 12.27 Å from their images", "formation energy, eV per atom": {"r²SCAN": -0.97, "PBEsol": -0.93, "RPBE": -0.86, "optB86b-vdW": -0.93}, "r²SCAN mean Bader charges, e": {"Ti": 1.63, "Si": -1.05, "C": -1.92}}, "values": {"migration barrier, eV": {"r²SCAN": 0.62, "PBEsol": 0.71, "RPBE": 0.64, "optB86b-vdW": 0.67}, "vacancy's formation energy, eV": {"against pure Si": {"r²SCAN": 2.04, "PBEsol": 2.48, "RPBE": 1.96, "optB86b-vdW": 2.3}}, "activation energy with equilibrium vacancies, eV": {"against pure Si": {"r²SCAN": 2.62, "PBEsol": 3.17, "RPBE": 2.59, "optB86b-vdW": 2.97}}, "binding energy of the lowest pair, eV": {"r²SCAN": 0.04, "PBEsol": 0.02, "RPBE": 0.01, "optB86b-vdW": -0.01}, "activation energy at a fixed concentration of vacancies, eV": {"r²SCAN": 0.58, "PBEsol": 0.69, "RPBE": 0.63, "optB86b-vdW": 0.67}, "r²SCAN binding energy of a pair 5.31 Å apart, eV": 0.04, "the path's highest hop that moves the guest": {"in which": "the guest moves 1.82 Å", "its top over the lowest pair, eV": {"r²SCAN": 0.2, "PBEsol": 0.12, "RPBE": 0.14, "optB86b-vdW": 0.06}}, "directions": "That barrier is for travel within the (0 0 1) plane or any equivalent. No way in all three dimensions was established. A vacancy that goes further than 6.1 Å from the guest wasn't tried, and might open more directions at that barrier.", "agreement": "r²SCAN, PBEsol, RPBE and optB86b-vdW put the migration barrier from 0.62 to 0.71 eV, a spread of 15% of r²SCAN's value."}, "rates": {"about": "Each is log₁₀ of a rate in s⁻¹, as ν exp(−E/kT) with that functional's energy. ν is 3.6 THz, the frequency in a sine-shaped well of the limiting hop's r²SCAN height, length and mass. That leaves out the entropy and the number of equivalent hops, which can add two or more decades, and an error of 0.1 eV is 0.75 decades at 400 °C.", "one pair's passages over the highest saddle": {"100 °C": {"r²SCAN": 4.2, "PBEsol": 3.0, "RPBE": 3.9, "optB86b-vdW": 3.6}, "400 °C": {"r²SCAN": 8.0, "PBEsol": 7.3, "RPBE": 7.8, "optB86b-vdW": 7.6}, "800 °C": {"r²SCAN": 9.7, "PBEsol": 9.2, "RPBE": 9.5, "optB86b-vdW": 9.4}}}, "the lowest form, in r²SCAN": {"form": "The guest is on a site of Si, 0.34 Å from its centre. Empty site: Si (5.0 Å from the guest).", "guest's nearest atoms' distances, Å": {"Si": [2.58, 2.58, 2.63, 2.64, 3.34], "Ti": [2.69, 2.69, 2.7, 2.7, 2.92, 2.92]}, "guest's Bader charge, e": -1.81, "guest's Bader volume, Å³": 22.8, "guest's moment, μB": 0.0, "relaxation volume, Å³": 6.9, "atoms around the guest (x y z from it, Å)": "Si -2.58 0.08 0.00; Si -1.21 -2.28 0.00; Si 1.71 -2.00 0.00; Si -0.90 2.49 0.00; Ti -1.23 1.04 -2.16; Ti -1.23 1.04 2.16; Ti 0.29 -1.60 -2.16; Ti 0.29 -1.60 2.16; Ti 1.81 1.03 -2.05; Ti 1.81 1.03 2.05; Si 1.83 2.79 0.00; Si 3.35 0.17 0.00"}, "the highest saddle, in r²SCAN": {"on a hop in which": "an atom of Si moves 2.78 Å", "guest's nearest atoms' distances, Å": {"Si": [2.46, 2.62, 2.63], "Ti": [2.63, 2.63, 2.68, 2.68]}, "guest's Bader charge, e": -1.81, "guest's Bader volume, Å³": 25.6, "guest's moment, μB": 0.0, "relaxation volume, Å³": 7.1, "atoms around the guest (x y z from it, Å)": "Si 1.49 1.96 0.00; Si -2.53 0.70 0.00; Si 2.41 -1.04 0.00; Ti -1.45 0.10 -2.19; Ti -1.45 0.10 2.19; Ti 1.59 0.12 2.16; Ti 1.59 0.12 -2.16; Ti 0.07 -2.52 -2.01; Ti 0.07 -2.52 2.01; C 0.06 0.99 3.24; C 0.06 0.99 -3.24; Ti 0.07 2.72 2.07; Ti 0.07 2.72 -2.07"}, "path": {"about": "Energies here are r²SCAN's with the quicker settings, over form A, which is the lowest with the final ones. These hops can be repeated without end, and each round advances the guest by 2.66 Å along [1 -1 0] on average.", "forms": {"A": {"energy, eV": 0.0, "form": "The guest is on a site of Si, 0.34 Å from its centre. Empty site: Si (5.0 Å from the guest)."}, "B": {"energy, eV": 0.05, "form": "The guest is on a site of Si, 0.13 Å from its centre. Empty site: Si (3.2 Å from the guest)."}, "C": {"energy, eV": 0.13, "form": "The guest lies off the sites, 1.4 Å from the nearest. Empty sites: Si (1.4 Å from the guest), Si (1.7 Å from the guest)."}, "D": {"energy, eV": 0.06, "form": "The guest is on a site of Si, 0.52 Å from its centre. Empty site: Si (2.6 Å from the guest)."}}, "hops": [{"from": "B", "to": "C", "in which": "the guest moves 1.82 Å", "top, eV": 0.17}, {"from": "C", "to": "B", "in which": "the guest moves 1.82 Å", "top, eV": 0.17}, {"from": "B", "to": "B", "in which": "an atom of Si moves 1.99 Å", "top, eV": 0.17}, {"from": "B", "to": "D", "in which": "the guest moves 0.66 Å and an atom of Si moves 0.53 Å", "top, eV": 0.09}, {"from": "D", "to": "D", "in which": "an atom of Si moves 2.78 Å", "top, eV": 0.6}, {"from": "D", "to": "B", "in which": "the guest moves 0.66 Å and an atom of Si moves 0.53 Å", "top, eV": 0.09}]}, "run_times": ["r²SCAN relaxation of the perfect supercell, in our DFT code (192 atoms): 189 s on 16 vCPUs (AMD EPYC).", "r²SCAN single points at the full cutoff, on the fine mesh with a search for lower electronic states, and on the coarse mesh, in our DFT code, 9 runs (191 to 192 atoms): 72 to 138 s each on one H100.", "single points in PBEsol, RPBE, optB86b-vdW, in our DFT code, 4 runs (191 to 192 atoms): 15 to 136 s each on one H100.", "relaxations of a reference crystal or molecule in each functional, in our DFT code, 10 runs (1 to 12 atoms): 9 to 50 s each on 8 vCPUs (AMD EPYC, AMD EPYC 9755, Intel Xeon 6975P-C).", "a search for forms and paths with the learned potential PET-OMat-S 1.0, which only proposes structures (191 atoms): 1,548 s on 8 vCPUs (AMD EPYC).", "a stretch of the search for the lowest path, which is many r²SCAN relaxations and elastic bands, in our DFT code (191 atoms): 1,089 s on one H100.", "a search for single sites' forms with the learned potential PET-OMat-S 1.0, which only proposes structures, 2 runs (191 to 192 atoms): 93 to 1,335 s each on 4 vCPUs (AMD EPYC, Intel Xeon).", "r²SCAN relaxations of one site, in our DFT code, 2 runs (191 to 192 atoms): 210 to 430 s each on 8 vCPUs (AMD EPYC, AMD EPYC 9755)."]}